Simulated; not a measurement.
{"formula": "Li2FeGeO4", "space_group": "Pmn2_1", "property": "altermagnetism and spin splitting", "method": {"name": "r²SCAN+U (U = 2.5 eV on Fe)", "program": "dft", "known_error": "Its classing of a given order agreed with a second analysis for all 137 antiferromagnets in our tests, so it is as sure as the calculated order and structure."}, "notes": ["In the calculated order, spins are opposed in half of the Fe–Fe pairs at 4.54 Å and in all at 5.01 Å. The real crystal's pattern can be another.", "The remaining notes are on the crystal's structure and ground state.", "In our tests on oxides, the gap in r²SCAN with a U missed measured ones by 0.5 eV on average, and was about as often too wide as too narrow.", "r²SCAN+U can choose the wrong magnetic order, or give one to a crystal that really has none."], "caution": "The crystal's structure or ground state is in some doubt; see the notes after the results.", "values": {"is_altermagnet": false, "largest_spin_moment_within_a_sphere_μB": 3.33, "best_other_order_less_best_altermagnet_meV_per_magnetic_atom": -3.6}, "structure": {"cell": {"a": 6.437, "b": 5.41, "c": 5.007}, "sites": [["Li", "4b", 0.2497, 0.1683, 0], ["Fe", "2a", 0, 0.6854, 0.007], ["Ge", "2a", 0, 0.3324, 0.4919], ["O", "2a", 0, 0.3258, 0.1403], ["O", "2a", 0, 0.644, 0.5958], ["O", "4b", 0.2243, 0.1787, 0.6073]], "relaxed_in": "r²SCAN+U (U = 2.5 eV on Fe)", "starting_structure": "a calculated one from the Materials Project"}, "ground_state": {"method": "r²SCAN+U", "program": "dft", "energy_above_hull_meV_per_atom": 0, "magnetic_order": "antiferromagnetic"}, "notes_on_the_results": {"notes": ["It isn't an altermagnet, since a translation takes one spin's atoms to the other's, which makes the two spins' bands the same at every k-point. Of the orders that were searched, the best altermagnet lies 3.6 meV per Fe higher. That compares the best order of each sort on the structure and k-points of the search's rougher runs, and so leaves out what each gains by relaxing.", "The remaining notes are on the crystal's structure and ground state.", "The lowest calculated mixture of competing phases rests on the fitted energy of Fe, with which that metal's compounds are usually off by 0.1 eV for each of its atoms, and seldom by over 0.3. Alloys and other metal-rich compounds of Fe are left out in r²SCAN+U, and one of them might lower the mixture."]}}